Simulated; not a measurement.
{"formula": "K4PbF6", "space_group": "R-3c", "property": "band gap", "method": {"name": "HSE06, without phonons or spin–orbit coupling, but for the values that name the coupling", "program": "dft", "known_error": "In our tests on ten halides of Tl or Pb, HSE06 without spin–orbit coupling missed the measured gap by 0.3 eV on average, either way."}, "notes": ["The change that spin–orbit coupling makes to the gap is from HSE06 made self-consistent with it.", "In our tests on five halides of Tl or Pb, HSE06's gap with the coupling was 0.4 to 1.0 eV narrower than the measured one.", "Coordinates of k are in the reciprocal axes of the conventional cell."], "structure": {"cell": {"a": 10.589, "c": 13.118}, "sites": [["K", "6a", 0, 0, 0.25], ["K", "18e", 0.3578, 0, 0.25], ["Pb", "6b", 0, 0, 0], ["F", "36f", 0.0301, 0.1955, 0.3897]], "relaxed_in": "r²SCAN", "starting_structure": "a calculated one from the Materials Cloud three-dimensional crystals database, as copied in the data set Massive Atomic Diversity"}, "values": {"band_gap_eV": 6.15, "gap_type": "indirect", "valence_top_at": "zone-boundary point k = (0, 0, 1.5)", "conduction_bottom_at": "zone-boundary point k = (0, 0.5, 1)", "least_direct_gap_eV": 6.21, "least_direct_gap_at": "zone-boundary point k = (0, 0.5, 1)", "band_gap_with_spin_orbit_eV": 5.57, "gap_type_with_spin_orbit": "direct, or nearly so", "least_direct_gap_with_spin_orbit_eV": 5.57}, "ground_state": {"method": "r²SCAN", "program": "dft", "energy_above_hull_meV_per_atom": 57, "band_gap_eV": 5.3, "band_gap_with_spin_orbit_eV": 4.69, "magnetic_order": "none"}, "run_times": {"this_property": ["HSE06 single point with band energies, 2 runs (22 atoms, 3×3×3 k-mesh, bands at 3 k-points): 33 to 39 s each on 16 vCPUs (AMD EPYC).", "HSE06+SOC single point with band energies (22 atoms, 3×3×3 k-mesh, bands at 3 k-points): 5.0 min on 16 vCPUs (AMD EPYC).", "Together these used 99 vCPU-minutes."]}}